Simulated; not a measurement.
{"formula": "Ca2ZnZrS5", "space_group": "Cmc2_1", "property": "electric field gradients and quadrupole couplings", "method": {"name": "r²SCAN", "program": "dft", "known_error": "In our tests on 74 crystals, 83 quadrupole couplings of various elements lay typically 10% from the measured ones, and within 25% four times in five, though small ones can be far off."}, "notes": ["The gradients are for atoms at rest. Vzz is the tensor's principal value of largest size. A coupling is the size of eQVzz/h, for the isotope's tabulated quadrupole moment Q (Stone, IAEA, INDC(NDS)-0833, 2021). A site's number counts its element's sites in the structure's order.", "The remaining notes are on the crystal's structure and ground state.", "The gap in r²SCAN is typically 20 to 30% too narrow, by our tests."], "caution": "Some of these results are doubtful; see the notes after them.", "structure": {"cell": {"a": 3.806, "b": 16.546, "c": 12.283}, "sites": [["Ca", "4a", 0, 0.095, 0], ["Ca", "4a", 0, 0.1248, 0.3507], ["Zn", "4a", 0, 0.4417, 0.2229], ["Zr", "4a", 0, 0.2161, 0.639], ["S", "4a", 0, 0.0597, 0.615], ["S", "4a", 0, 0.2769, 0.9939], ["S", "4a", 0, 0.2973, 0.2792], ["S", "4a", 0, 0.3661, 0.6639], ["S", "4a", 0, 0.4998, 0.3887]], "relaxed_in": "r²SCAN", "starting_structure": "a calculated one from the Alexandria database"}, "values": {"sites": {"Ca1": {"Vzz_1e21_V_per_m2": 2.46, "asymmetry": 0.66, "isotope": "43Ca", "quadrupole_coupling_size_MHz": 2.43, "highest_NQR_line_MHz": 0.497}, "Ca2": {"Vzz_1e21_V_per_m2": 1.57, "asymmetry": 0.23, "isotope": "43Ca", "quadrupole_coupling_size_MHz": 1.55, "highest_NQR_line_MHz": 0.33}, "Zn": {"Vzz_1e21_V_per_m2": 6.91, "asymmetry": 0.55, "Vzz_axis": "towards a neighbouring S", "isotope": "67Zn", "quadrupole_coupling_size_MHz": 20.4, "highest_NQR_line_MHz": 5.81}, "Zr": {"Vzz_1e21_V_per_m2": -3.58, "asymmetry": 0.47, "isotope": "91Zr", "quadrupole_coupling_size_MHz": 15.2, "highest_NQR_line_MHz": 4.4}, "S1": {"Vzz_1e21_V_per_m2": 3.95, "asymmetry": 0.76, "isotope": "33S", "quadrupole_coupling_size_MHz": 6.63, "highest_NQR_line_MHz": 3.62}, "S2": {"Vzz_1e21_V_per_m2": -2.3, "asymmetry": 0.89, "isotope": "33S", "quadrupole_coupling_size_MHz": 3.86, "highest_NQR_line_MHz": 2.17}, "S3": {"Vzz_1e21_V_per_m2": 1.58, "asymmetry": 0.9, "isotope": "33S", "quadrupole_coupling_size_MHz": 2.65, "highest_NQR_line_MHz": 1.49}, "S4": {"Vzz_1e21_V_per_m2": 2.13, "asymmetry": 0.22, "isotope": "33S", "quadrupole_coupling_size_MHz": 3.58, "highest_NQR_line_MHz": 1.8}, "S5": {"Vzz_1e21_V_per_m2": 5.43, "asymmetry": 0.36, "isotope": "33S", "quadrupole_coupling_size_MHz": 9.11, "highest_NQR_line_MHz": 4.65}}}, "ground_state": {"method": "r²SCAN", "program": "dft", "energy_above_hull_meV_per_atom": 60, "magnetic_order": "none"}, "notes_on_the_results": {"notes": ["Where the asymmetry is near 1, Vzz's sign and axis say little."]}, "run_times": {"this_property": ["r²SCAN single point with electric field gradients (18 atoms, 120 k-points): 30 s on 4 vCPUs (AMD EPYC)."]}}